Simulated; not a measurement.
{"formula": "Sr2IrIn2", "space_group": "C2/m", "property": "optical response and colour of a metal", "method": {"name": "r²SCAN", "program": "dft", "known_error": "In our tests on 21 metals, its reflectance near 633 nm missed the measured one by 4 percentage points in the median, but by 19 to 28 in copper, TiN and AuAl₂, and in an earlier test by 38 in VN."}, "notes": ["The spectrum is that of independent particles, without local fields or spin–orbit coupling. The free electrons' damping isn't calculated, but taken as 0.1 eV. The transitions between bands are smeared by 0.1 eV, and their lifetimes, which would smooth peaks and dips, are left out.", "A reflectance is a flat surface's at normal incidence, and the colour is that of its mirror reflection in daylight. They and ε are means over polarisations. The film is free-standing and has that mean ε, and the sunlight is AM1.5G. The sphere is far smaller than the wavelength, and a value for a range is a mean over photon energy.", "The lowest plasmon is taken as the first energy at which ε₁ rises through zero with an ε₂ under 2, or under 5 if that zero is sharp. The strongest peak of energy loss can lie far higher. Over 8 eV ε₁ often grazes zero, so the plasmon can be many eV wide, and another zero could have counted. Its energy hasn't been tested against measurement."], "structure": {"cell": {"a": 11.988, "b": 4.41, "c": 12.029, "beta": 114.45}, "sites": [["Sr", "4i", 0.006, 0, 0.1621], ["Sr", "4i", 0.1976, 0, 0.6297], ["Ir", "4i", 0.3056, 0, 0.1744], ["In", "4i", 0.3157, 0, 0.9452], ["In", "4i", 0.4826, 0, 0.6169]], "relaxed_in": "r²SCAN", "starting_structure": "a calculated one from the Alexandria database"}, "values": {"unscreened_plasma_energy_of_free_electrons_eV": 3.08, "least_unscreened_plasma_energy_over_polarisations_eV": 1.92, "polarisation_of_plasmon_and_onset": "in the direction in which the crystal conducts best", "lowest_plasmon_eV": 11.03, "interband_onset_eV": null, "reflectance_percent": {"450 nm": 51, "550 nm": 53, "633 nm": 51, "650 nm": 51}, "permittivity_at_633_nm": {"ε1": -0.61, "ε2": 15}, "interband_ε2": {"0.5 eV": 56, "0.75 eV": 42, "1 eV": 27, "1.25 eV": 16, "1.5 eV": 13, "2 eV": 15, "3 eV": 7.7, "5 eV": 3.6}, "plasmonic_quality_−ε1/ε2_at_633_nm": 0.04, "colour_CIELAB": {"L*": 77, "a*": -1, "b*": 2, "C*": 2}, "sunlight_absorbed_by_an_opaque_piece_percent": 44, "daylight_through_a_10_nm_film_percent": 32, "width_of_hyperbolic_range_eV": 0.0, "absorption_of_a_small_sphere_in_water_um2_per_um3": {"400 to 700 nm": 24, "700 to 1350 nm": 8.0}, "mean_interband_ε2_from_800_to_2500_nm": 29}, "ground_state": {"method": "r²SCAN", "program": "dft", "energy_above_hull_meV_per_atom": 42, "magnetic_order": "none"}, "notes_on_the_results": {"notes": ["The free electrons' plasma energy is 3.08 eV (4.1 along b, 2.9 nearly perpendicular to the ab plane and 1.9 at 6° from a). The plasmon is given for light polarised in the direction in which the crystal conducts best. That polarisation's ε₁ first rises through zero at 4.89 eV, but with an ε₂ of 3.2 that is too damped to count as a plasmon. With such a loss a zero counts only if its width is under a fifth of its energy, and this one's width is 2.66 eV. The lowest zero that is sharp, or has little loss, is the plasmon at 11.03 eV.", "For light polarised in the direction in which the crystal conducts best, the ε₂ of the transitions between bands is already over 1 at 0.3 eV, the lowest energy that is looked at, so no onset is given. A clear window, in which it stays under 1 just above the plasmon, is looked for only where the plasmon lies under 5 eV.", "At 633 nm, by axis, ε is −4.3 + 14i along b, −4.0 + 18i at 41° from c and 6.5 + 14i at 16° from a. Depending on the polarisation, the reflectance runs from 42 to 57%, a contrast of 14 points by the unrounded values.", "The absorption of a small sphere of it in water has no strong, clear peak between 0.5 and 5 eV, but rises to 88 μm² per μm³ by 5 eV. The sphere's plasmon needs ε₁ near −3.5 and a small ε₂.", "From 4.90 eV to 6.77 eV, ε₁ is negative for one polarisation and positive for another, and that is the widest of several such stretches. But to count as hyperbolic it has to be larger in size than ε₂ in both, and no such range is 0.05 eV wide. Within that stretch it comes nearest at 6.28 eV, where ε is −0.61 + 3.3i along c and 0.55 + 3.7i along b."]}, "run_times": {"this_property": ["r²SCAN single point with independent-particle optics (10 atoms, 240 k-points, 174 bands, k·p interpolation between the k-points): 62 s on 16 vCPUs (AMD EPYC)."]}}